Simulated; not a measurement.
{"formula": "KAc2AlO5", "space_group": "I4/mcm", "property": "refractive index and optical absorption", "method": {"name": "r²SCAN by independent particles, moved to HSE06's gap, without excitons, local fields, phonons or spin–orbit coupling", "program": "dft", "known_error": "In our tests on 54 crystals with direct gaps over 1.2 eV, it missed the refractive index measured below the gap by 3% on average, while Abbe numbers were about a quarter too high, and absorption near the edge was often only half the measured."}, "notes": ["The remaining notes are on the crystal's structure and ground state.", "The gap in r²SCAN is typically 20 to 30% too narrow, by our tests.", "With spin–orbit coupling a gap in r²SCAN is usually too narrow, so it needn't be nearer the real one than the gap without."], "caution": "Some of these results are doubtful; see the notes after them.", "values": {"refractive_index_at_long_wavelengths": 1.87, "electronic_permittivity": 3.5, "refractive_index_at_589_nm": 1.9, "refractive_index_at_589_nm_by_polarisation": {"across c": 1.92, "along c": 1.86}, "birefringence_at_long_wavelengths": 0.052, "birefringence_at_589_nm": 0.057, "abbe_number": 46, "onset_of_direct_absorption_at_1_per_μm_eV": 5.6, "onset_above_band_gap_eV": 0.2, "onset_of_direct_absorption_at_10_per_μm_eV": 6.45, "direct_absorption_at_589_nm_per_μm": 0, "efficiency_of_an_ideal_solar_cell_0.5_μm_thick_by_direct_absorption_percent": 0.0}, "structure": {"cell": {"a": 7.22, "c": 11.052}, "sites": [["K", "4a", 0, 0, 0.25], ["Al", "4b", 0, 0.5, 0.25], ["Ac", "8h", 0.1851, 0.6851, 0], ["O", "4c", 0, 0, 0], ["O", "16l", 0.1293, 0.6293, 0.3567]], "relaxed_in": "r²SCAN", "starting_structure": "a calculated one from the Alexandria database"}, "ground_state": {"method": "r²SCAN", "program": "dft", "energy_above_hull_meV_per_atom": 43, "magnetic_order": "none"}, "notes_on_the_results": {"notes": ["Every transition is moved up by 0.82 eV, which makes the least direct gap 5.40 eV, as in HSE06. That is also its band gap.", "The transition across r²SCAN's least direct gap, at Γ, is allowed: its Kane energy 2|p|²/m is 1.36 eV, as a mean over polarisations (2.0 across c and 0.00 along c). That is summed over the 2 transitions within about 0.03 eV of the lowest.", "Some polarisation reaches 1 per μm at 5.50 eV, and at 5.93 eV all of them do, a spread of 0.43 eV. By axis, it is first reached at 5.50 eV across c and 5.93 eV along c.", "Up to 12 eV, the mean ε₂, smoothed by 0.1 eV, has a peak of 5.5 at 9.1 eV.", "Spin–orbit coupling, which is left out, narrows the least direct gap by 0.14 eV, and may move the onsets by as much.", "The onsets share the error of HSE06's gap. In our tests on crystals other than halides to which it gave 4 to 6 eV, HSE06 missed 14 measured band gaps by 0.4 eV on average, nearly always too narrow, and 28 edges of absorption by as much, either way."]}, "run_times": {"this_property": ["HSE06 single point with band energies (18 atoms, 16 k-points, bands at 4 k-points): 41 s on 16 vCPUs (Intel Xeon).", "r²SCAN single point with independent-particle optics, 2 runs (18 atoms, 75 k-points): 37 s (1 k-point for the optics, 85 empty bands) and 13 min (108 empty bands, k·p interpolation between the k-points) on 4 vCPUs (Intel Xeon).", "Together these used 66 vCPU-minutes."]}}